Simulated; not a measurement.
{"property": "formation energy and charge levels of a defect in a 2D semiconductor or insulator", "host": "monolayer PdSe₂ (pentagonal)", "formula": "PdSe2", "defect": "an adatom of Co", "symbol": "Co_ad", "series": ["Adatoms on monolayer PdSe₂, with what is put in changing", "Monolayers with Co as an adatom, with the host changing"], "method": "Plane-wave PAW DFT in our DFT code, on a free-standing monolayer that repeats only in its plane, with no symmetry and no vibrations. r²SCAN+rVV10 made 125 rough relaxations in a cell of 48 sites at one k-point, from different sites, remade bonds, random moves and net spins, and from the lowest neutral shapes among 120 relaxations in a learned potential. The search had no starts from the learned potential PET-MAD. In 3,051 other cases its starts gave a neutral form over 0.1 eV (4% of a typical gap) below the other first starts' in 1.0%, and such a form of another defect in 2.4%. That test covered only neutral states. r²SCAN+rVV10 relaxed the lowest few at each charge in the main cell of 72 sites at Γ, and HSE06, which has no dispersion here, relaxed the lowest few of those, and each charge's shape at the next. r²SCAN+rVV10 also tried HSE06's lowest. rev-vdW-DF2 relaxed only r²SCAN+rVV10's lowest, or failing that HSE06's. Each of these three functionals has its own lattice, which is held. Forces were brought under 0.025 eV/Å. The charges from −2 to +2 were tried. The screened hybrid is a single point on HSE06's structure. It is r²SCAN with a share of exact exchange that follows the sheet's calculated screening, from 7% at short range to 100% at long range. Spin–orbit coupling is only in the values that name it, which are single points with any moment along the normal. Each listed charge's lowest state in the main cell was tested by our DFT code's search for lower electronic states. A charged cell is corrected to a lone defect by our own form of the dielectric-slab correction (after Komsa and others, Phys. Rev. X 4, 031044), with r²SCAN+rVV10's static polarisabilities and the far atoms' potentials.", "lab_check_and_known_error": "This kind missed its lab check for levels, sites and ionisation energies, and passed it for the type of doping. The levels were measured by tunnelling in Mo and W dichalcogenides on substrates, while these sheets are free, and are themselves uncertain by 0.1 to 0.35 eV. With spin–orbit shifts added, HSE06's one-electron levels missed 21 measured depths by 0.30 eV on average (14% of the gap, against a mark of 10%), mostly by being shallower, and ordered 87% of clearly different pairs rightly. Its charge transition levels missed 12 by 0.29 eV (15%), the screened hybrid's by 0.27 (14%), and both ordered only 55% rightly. HSE06 had the measured type of doping in 24 of 26 cases, and the site, shape or spin in 10 of 14, some of them measured on thicker crystals, and two hosts' ionisation energies missed by 3% on average. Before doubtful measurements were set aside those were 25 of 29, 10 of 15 and, for three hosts, 6%. No formation energy was checked against a measurement. In r²SCAN+rVV10, and mostly in Mo and W dichalcogenides, a cell about twice as large moved formation energies and levels by 0.02 eV on average (under 1% of the mean energy or gap), though a shallow carrier's can move by 0.2. In that functional VASP repeated 49 formation energies to 0.02 eV on average (0.7% of their mean size), and 99 levels to under 0.01 eV (0.3% of the gap). In 59 cases from across this kind, a search with three times the starts found an HSE06 state that was over 0.1 eV lower (4% of a typical gap) at 10 of 195 charges, by up to 0.85 eV, though at none in a Mo or W dichalcogenide.", "definitions": "A defect counts as named while its guests stay near their sites and no other atom leaves its own by most of a bond. Other defects of the same atoms, such as swaps, weren't searched in full. Charge transition levels are thermodynamic, between the lowest shapes and spins found at each charge, and include the weakly screened energy of charging a sheet in vacuum. Of the band gaps, only the screened hybrid's and G₀W₀'s have that energy too, so a level just beyond another method's edge (a negative depth) can be inside a free sheet's gap. The screened hybrid's depths can be a few tenths of an eV too large, as its gap is mostly wider than G₀W₀'s and lacks spin–orbit coupling. A substrate or a dielectric would narrow the gap, and make donors and acceptors shallower. A carrier spreads over the cell if its mean weight on the outer half of the atoms is over 60% of that on all. A charge that is only such a carrier isn't counted, and a method that doesn't hold a charge has no value for its levels. A defect that is positive at mid-gap acts as a donor, and one that is negative as an acceptor, while a neutral one may still be a deep trap. There two charges are given where a level lies within 0.1 eV, and a neutral defect's spread carrier counts as given up. The screening length is 2π times the in-plane polarisability. One-electron levels are Kohn–Sham eigenvalues above that method's valence band, aligned by the far atoms with no charge correction. They're among the ten bands on either side of the last filled one, less those that spread over the cell. Without spin or spin–orbit coupling each holds two electrons. HSE06's solid reservoirs have r²SCAN+rVV10's cells, which are scaled to its own minimum unless they hold layers, chains or molecules. In a limit that is rich in one of the host's elements, the monolayer sets the other's, and no further compound is considered. A method in which the monolayer is unstable against its elements has no such limits. Heights count from the bent sheet, and nearest atoms are in Å from the defect's middle, with z along the normal. Moments are Hirshfeld's. A small v is a vacancy.", "notes": ["HSE06 suits metals poorly, so its formation energies that rest on metallic Pd are less sure, though the levels don't rest on that. In HSE06, r²SCAN+rVV10 and rev-vdW-DF2 that metal has a cohesion of about 3.0, 4.4 and 4.0 eV an atom.", "The functionals differ over magnetic metals, and HSE06 suits them least, so formation energies from metallic Co are less sure, though the levels don't rest on that. In HSE06, r²SCAN+rVV10 and rev-vdW-DF2 that metal has 2.0, 1.7 and 1.6 μB, and a cohesion of 3.2, 4.9 and 5.2 eV an atom.", "Co_ad(+1) ended with another shape in rev-vdW-DF2 than it started with.", "Co_ad(0) ended with another shape in rev-vdW-DF2 than it started with.", "Co_ad(-1) bends or strains the whole cell, so its energy depends on the cell's size.", "At the charge +2, HSE06 didn't hold a further hole at the defect.", "In HSE06 the level to the charge -2 lies well inside the conduction band, and isn't listed.", "In the screened hybrid the charge +1 is stable over less than 0.15 eV, which is within the method's error."], "host_values": {"lattice_constants_Å": {"HSE06": [5.681, 5.846], "r²SCAN+rVV10": [5.642, 5.846], "rev-vdW-DF2": [5.678, 5.882]}, "bonds_in_HSE06_Å": {"Se–Se": [2.37], "Pd–Se": [2.43, 2.44]}, "band_gap_eV": {"HSE06": 2.21, "screened hybrid": 2.8, "r²SCAN+rVV10": 1.61, "rev-vdW-DF2": 1.39, "r²SCAN+rVV10 with spin–orbit coupling": 1.6, "G₀W₀ from r²SCAN, on HSE06's structure": 2.54}, "valence_band_from_the_vacuum_eV": {"HSE06": -5.97, "screened hybrid": -6.3, "r²SCAN+rVV10": -5.61, "rev-vdW-DF2": -5.6, "r²SCAN+rVV10 with spin–orbit coupling": -5.61}, "static_screening_length_in_r²SCAN+rVV10_Å": 28.5, "formation_energy_eV_per_formula_unit": {"HSE06": -1.3, "r²SCAN+rVV10": -0.51, "rev-vdW-DF2": -0.38}}, "states": [{"charge": 1, "method": "HSE06", "net_spin_μB": 2, "structure": "One Co lies 0.69 Å beyond the sheet's outer plane of atoms, in a hollow, with 3 Se at 2.43 and 2.52 (×2) Å and 2 Pd at 2.62 and 2.69 Å. The sheet bends by 0.3 Å across the cell.", "largest_moments_μB": ["Co 1.93"], "Bader_charges_e": ["Co +0.60"], "charge_correction_eV": 0.71, "nearest_atoms": ["Co 0.00 0.00 1.23", "Se -0.60 -0.41 -1.08", "Se -1.72 -1.73 0.62", "Se 2.17 1.08 0.51", "Pd 1.70 -1.14 -0.41", "Pd -1.19 1.87 -0.29", "Se 1.05 2.58 -0.97", "Se -3.37 1.21 0.60"]}, {"charge": 0, "method": "HSE06", "net_spin_μB": 3, "structure": "One Se lies 0.91 Å outwards and 0.45 Å sideways from a site of Se, with 1 Co at 2.26 Å and 2 Pd at 2.50 Å. One Se lies 0.91 Å outwards and 0.45 Å sideways from a site of Se, with 1 Co at 2.26 Å and 2 Pd at 2.50 Å. One Co lies 0.74 Å inwards and 0.93 Å sideways from a site of Se, with 2 Se at 2.26 Å and 4 Pd at 2.83, 2.85, 2.97 and 2.99 Å. Those two sites are 2.37 Å apart. The sheet bends by 0.5 Å across the cell.", "largest_moments_μB": ["Co 2.55", "Se 0.13", "Se 0.13"], "Bader_charges_e": ["Se -0.41", "Se -0.41", "Co +0.80"], "nearest_atoms": ["Se 0.98 -0.96 1.80", "Se -0.99 0.95 -1.79", "Co 0.01 0.01 0.00", "Pd 0.12 -2.93 0.51", "Pd -0.13 2.93 -0.51", "Pd 2.82 -0.07 0.35", "Pd -2.82 0.06 -0.33", "Se 1.99 2.21 0.62", "Se -1.99 -2.21 -0.61", "Se 2.31 -3.75 1.19", "Se -2.31 3.75 -1.19", "Se 3.42 -2.32 -0.33", "Se -3.43 2.31 0.33"], "next_states_found": [{"higher_by_eV": {"HSE06": 1.63}, "net_spin_μB": 3, "structure": "One Co lies 0.72 Å beyond the sheet's outer plane of atoms, in a hollow, with 3 Se at 2.46 (×2) and 2.49 Å and 2 Pd at 2.63 and 2.69 Å. The sheet bends by 0.2 Å across the cell."}]}, {"charge": -1, "method": "HSE06", "net_spin_μB": 2, "structure": "One Se lies 0.99 Å outwards and 0.45 Å sideways from a site of Se, with 1 Co at 2.25 Å and 2 Pd at 2.49 and 2.53 Å. From it, that site's other neighbours are 1 Se at 4.48 Å. One Co lies 0.68 Å inwards and 0.85 Å sideways from a site of Se, with 3 Se at 2.25 (×2) and 2.64 Å and 3 Pd at 2.82, 2.84 and 2.94 Å. The sheet bends by 0.6 Å across the cell.", "largest_moments_μB": ["Co 2.06", "Se 0.05"], "Bader_charges_e": ["Se -0.44", "Co +0.57"], "charge_correction_eV": 0.7, "nearest_atoms": ["Se 0.55 -0.34 1.78", "Co -0.55 0.34 -0.07", "Se -1.49 1.48 -1.78", "Pd -0.32 -2.41 0.60", "Pd 2.37 0.47 0.27", "Se -2.31 -1.54 -0.61", "Pd -3.34 0.65 -0.32", "Se 1.46 2.70 0.54", "Se 1.87 -3.19 1.28", "Pd -0.62 3.48 -0.57", "Se 2.95 -1.80 -0.31"], "next_states_found": [{"higher_by_eV": {"HSE06": 0.0}, "net_spin_μB": 2, "structure": "One Se lies 0.89 Å outwards and 0.47 Å sideways from a site of Se, with 1 Co at 2.25 Å and 2 Pd at 2.50 and 2.52 Å. One Se lies 0.89 Å outwards and 0.46 Å sideways from a site of Se, with 1 Co at 2.25 Å and 2 Pd at 2.50 and 2.52 Å. One Co lies 0.74 Å inwards and 0.93 Å sideways from a site of Se, with 4 Se at 2.25 (×2), 2.89 and 2.91 Å and 4 Pd at 2.87 (×2) and 3.00 (×2) Å. Those two sites are 2.37 Å apart. The sheet bends by 0.6 Å across the cell."}, {"higher_by_eV": {"HSE06": 0.49}, "net_spin_μB": 4, "structure": "One Se lies 1.16 Å outwards and 0.42 Å sideways from a site of Se, with 1 Co at 2.27 Å and 2 Pd at 2.50 and 2.60 Å. From it, that site's other neighbours are 1 Se at 4.54 Å. One Co lies 0.53 Å inwards and 0.85 Å sideways from a site of Se, with 2 Se at 2.27 Å and 4 Pd at 2.69, 2.93, 2.98 and 3.07 Å. The sheet bends by 0.7 Å across the cell."}]}], "lowest_neutral_shapes_of_the_search": [{"method": "r²SCAN+rVV10, roughly, in the small cell", "above_the_lowest_eV": 0.0, "net_spin_μB": 3, "structure": "One Se lies 1.01 Å outwards and 0.43 Å sideways from a site of Se, with 1 Co at 2.24 Å and 2 Pd at 2.51 Å. From it, that site's other neighbours are 1 Se at 4.47 Å. One Co lies 0.64 Å inwards and 0.90 Å sideways from a site of Se, with 2 Se at 2.24 Å and 4 Pd at 2.77, 2.79, 2.94 and 2.99 Å. The sheet bends by 0.5 Å across the cell."}, {"method": "r²SCAN+rVV10, roughly, in the small cell", "above_the_lowest_eV": 0.73, "net_spin_μB": 1, "structure": "One Co lies 0.32 Å beyond the sheet's outer plane of atoms, in line with a site of Se on the sheet's far side along the normal, with 2 Se at 2.26 Å and 2 Pd at 2.56 and 2.64 Å. Of the host's atoms, these have drawn apart: Se–Se from 2.39 to 3.43 Å. The sheet bends by 0.3 Å across the cell."}, {"method": "r²SCAN+rVV10, roughly, in the small cell", "above_the_lowest_eV": 1.62, "net_spin_μB": 3, "structure": "One Co lies 1.39 Å beyond the sheet's outer plane of atoms, bridging two atoms, with 2 Se at 2.27 and 2.30 Å and 2 Pd at 2.87 and 2.98 Å. The sheet bends by 0.2 Å across the cell."}, {"method": "r²SCAN+rVV10, roughly, in the small cell", "above_the_lowest_eV": 1.71, "net_spin_μB": 3, "structure": "One Co lies 1.24 Å beyond the sheet's outer plane of atoms, in a hollow, with 2 Se at 2.36 and 2.39 Å and 1 Pd at 2.60 Å."}], "run_times": ["r²SCAN+rVV10 single point in our DFT code (48 atoms): 26 s on 4 vCPUs (AMD EPYC).", "r²SCAN+rVV10 rough relaxations of the search, up to eight in turn, in our DFT code, 24 runs (49 atoms): 254 to 7,398 s each on 4 vCPUs (AMD EPYC 9755).", "relaxations with a learned potential, and not DFT (49 atoms): 13 s on one shared H100.", "r²SCAN+rVV10 single point in our DFT code, 6 runs (72 to 73 atoms): 35 to 379 s each on 16 vCPUs (AMD EPYC, AMD EPYC 9755, Intel Xeon Platinum 8488C).", "r²SCAN+rVV10 relaxation in our DFT code, 15 runs (73 atoms): 304 to 1,079 s each on 16 vCPUs (AMD EPYC 9755, Intel Xeon 6975P-C, Intel Xeon Platinum 8488C).", "HSE06 single point in our DFT code (72 atoms): 16 s on one H200.", "HSE06 relaxation in our DFT code, 14 runs (73 atoms): 21 to 46 s each on one H100.", "HSE06 search for a lower electronic state in our DFT code, 5 runs (73 atoms): 46 to 58 s each on one H100.", "r²SCAN+rVV10 search for a lower electronic state in our DFT code, 4 runs (73 atoms): 572 to 734 s each on 16 vCPUs (AMD EPYC 9755).", "screened hybrid single point in our DFT code (72 atoms): 30 s on one H200.", "screened hybrid single point with a search for a lower electronic state in our DFT code, 4 runs (73 atoms): 128 to 161 s each on one H100.", "rev-vdW-DF2 single point in our DFT code (72 atoms): 23 s on 16 vCPUs (AMD EPYC).", "rev-vdW-DF2 relaxation with a search for a lower electronic state in our DFT code, 4 runs (73 atoms): 273 to 540 s each on 16 vCPUs (AMD EPYC 9755).", "r²SCAN+rVV10 spin–orbit single point in our DFT code (72 atoms): 17 s on one H100.", "r²SCAN+rVV10 spin–orbit single point with a search for a lower electronic state in our DFT code, 4 runs (73 atoms): 39 to 71 s each on one H100."]}